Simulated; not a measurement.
{"material": "amorphous Si₀.₅Ti₀.₅O₁.₂₂N₀.₅₂ on 4H-SiC", "family": "amorphous insulators on GaN and silicon carbide", "design": {"channel": "4H-SiC", "host": "Si", "guest": "Ti", "share": 0.5, "nitrogen": 0.3}, "what": "one cell of amorphous Si₀.₅Ti₀.₅O₁.₂₂N₀.₅₂", "formula": "Ti21N22O51Si21", "method": "Quenched from the melt with the learned potential PET-MAD, which also gave the vibrations, and relaxed with its cell in r²SCAN (our DFT code). The gap with vibrations is from one snapshot, so its difference from the gap at rest is noisy. A gap is at Γ. It passes over one filled level for every 20 anions, and up to as many empty ones that are spread over fewer than ten atoms. The optical permittivity is from r²SCAN in VASP.", "check_against_measurements": {"summary": "Barriers for holes were compared with 18 photoemission values from three groups, mostly of simple oxides on GaN. A change of insulator within one group's values was 0.63 eV off, against 1.03 eV for predicting no change, but among the metal oxides alone it was hardly better than predicting no change. Barriers for electrons failed the same check (1.6 eV off, no better than no change), and oxynitrides, the interface's own dipole and the other properties are unchecked.", "properties": {"barrier for holes": {"bar": "missed, with an error in a change of 0.63 eV, where 0.5 was allowed and predicting no change gives 1.03", "least_change_taken_as_resolved": "0.65 eV"}}, "failed": {"barrier for electrons": "an error in a change of 1.63 eV, against a bar of 0.50 and 1.60 for predicting no change"}}, "known_limit": "Against 12 measured cases on GaN and SiC, ten of this method's conduction edges were within about 0.8 eV, as often high as low. MgO's was about 3 eV too low, and that of an oxide of Al and Ti 1.5 eV too high. So a change in the barrier for electrons between insulators was no better than predicting none.", "caveats": ["By our own rule, a cell is partly crystallised if its cations' strongest Bragg peak is over half a perfect crystal's. Glassy ones have 0.15 to 0.4 of it, and some lie between.", "The hybrid's gaps of these glasses can miss those of real films by about 2 eV either way. Silica's is 9.9 eV against a measured 8.9 (Afanas'ev and Stesmans, 2000), and MgO's barriers on GaN are 2.3 eV for holes and 0.1 for electrons, against a measured 1.2 and 2.8 (Supardan and colleagues, 2019)."], "quench_ps": 13.8, "partly_crystallised": false, "density_g_cm3": 2.979, "optical_permittivity_zz": 4.011, "gap_ev": {"r2scan": 2.859, "hse06": 3.912, "dielectric_dependent_pbe0": 4.668, "dielectric_dependent_pbe0_with_vibrations": 4.557}, "cations": {"Si": {"anions_around": 3.952, "median_bond_angstrom": 1.656}, "Ti": {"anions_around": 5.19, "median_bond_angstrom": 1.947}}, "largest_force_left_ev_angstrom": 0.029, "structure_from_learned_potential": {"lattice_angstrom": [[11.531, 0.0, 0.0], [0.0, 11.531, 0.0], [0.0, 0.0, 11.531]], "sites_fractional": [["O", 0.7208, 0.5014, 0.4394], ["O", 0.0951, 0.0212, 0.852], ["O", 0.9787, 0.2464, 0.9875], ["N", 0.339, 0.7104, 0.2408], ["Si", 0.2272, 0.3933, 0.5177], ["O", 0.3708, 0.3404, 0.0188], ["O", 0.3303, 0.1107, 0.9019], ["Si", 0.9895, 0.682, 0.3975], ["Ti", 0.7994, 0.2098, 0.4487], ["Si", 0.3908, 0.5798, 0.8622], ["N", 0.4163, 0.1729, 0.1955], ["Si", 0.5536, 0.9495, 0.9783], ["Ti", 0.4111, 0.1904, 0.0205], ["O", 0.5576, 0.7286, 0.2736], ["Si", 0.0212, 0.3022, 0.637], ["O", 0.2088, 0.6202, 0.5842], ["Si", 0.3792, 0.0691, 0.2944], ["Ti", 0.7523, 0.5729, 0.0687], ["Si", 0.0291, 0.3335, 0.8897], ["Si", 0.9624, 0.6553, 0.8382], ["O", 0.578, 0.8407, 0.6461], ["N", 0.9646, 0.9309, 0.6287], ["O", 0.6594, 0.1225, 0.4041], ["O", 0.9189, 0.7633, 0.757], ["Ti", 0.2622, 0.1295, 0.5298], ["Ti", 0.1391, 0.5779, 0.9756], ["O", 0.6669, 0.49, 0.9283], ["N", 0.5241, 0.9826, 0.834], ["O", 0.4855, 0.5106, 0.2814], ["N", 0.5929, 0.3041, 0.1018], ["O", 0.3123, 0.1222, 0.6877], ["Si", 0.0793, 0.5708, 0.6163], ["O", 0.8303, 0.9335, 0.2139], ["Ti", 0.4809, 0.6262, 0.1765], ["Ti", 0.9377, 0.0953, 0.9833], ["O", 0.249, 0.0286, 0.2504], ["Ti", 0.5496, 0.1832, 0.4906], ["Ti", 0.4166, 0.767, 0.6383], ["N", 0.913, 0.2228, 0.5688], ["O", 0.1725, 0.6031, 0.1263], ["O", 0.6115, 0.6427, 0.5717], ["N", 0.9158, 0.9156, 0.9535], ["O", 0.7883, 0.7809, 0.5797], ["N", 0.0872, 0.425, 0.5711], ["Si", 0.194, 0.7097, 0.2133], ["O", 0.1514, 0.835, 0.1482], ["O", 0.2527, 0.5614, 0.8697], ["O", 0.7314, 0.2603, 0.8437], ["N", 0.2277, 0.8419, 0.9032], ["N", 0.519, 0.3094, 0.3647], ["O", 0.8383, 0.3335, 0.3564], ["Ti", 0.191, 0.1327, 0.8057], ["Ti", 0.4578, 0.138, 0.7713], ["O", 0.7755, 0.4897, 0.2023], ["O", 0.8497, 0.5769, 0.8789], ["Ti", 0.3736, 0.8537, 0.8581], ["N", 0.5178, 0.2375, 0.8925], ["O", 0.0412, 0.9698, 0.2947], ["N", 0.9923, 0.6736, 0.5477], ["O", 0.1457, 0.0309, 0.4919], ["Si", 0.6086, 0.9645, 0.7166], ["Si", 0.6772, 0.7367, 0.6485], ["O", 0.8346, 0.7079, 0.0868], ["Si", 0.649, 0.5052, 0.5605], ["O", 0.3034, 0.388, 0.6372], ["O", 0.5653, 0.0715, 0.6388], ["N", 0.3969, 0.1085, 0.439], ["O", 0.0395, 0.5761, 0.7499], ["N", 0.4584, 0.4605, 0.7983], ["N", 0.5103, 0.4537, 0.5431], ["O", 0.4386, 0.5614, 0.9985], ["O", 0.214, 0.265, 0.4629], ["O", 0.0822, 0.0261, 0.077], ["Si", 0.8148, 0.4733, 0.3371], ["Ti", 0.0034, 0.0646, 0.551], ["Si", 0.9102, 0.9366, 0.3279], ["Ti", 0.8112, 0.8619, 0.0701], ["N", 0.4194, 0.7042, 0.7909], ["O", 0.5593, 0.0772, 0.0391], ["Si", 0.4532, 0.4386, 0.4022], ["Ti", 0.8956, 0.9557, 0.7904], ["O", 0.4447, 0.8686, 0.0088], ["Si", 0.441, 0.397, 0.6649], ["O", 0.7419, 0.9443, 0.7471], ["Si", 0.7253, 0.5463, 0.8109], ["O", 0.1553, 0.2762, 0.8561], ["N", 0.0436, 0.7057, 0.946], ["O", 0.917, 0.8047, 0.3804], ["Si", 0.5193, 0.2696, 0.2245], ["Ti", 0.5045, 0.4036, 0.9506], ["O", 0.7932, 0.1167, 0.041], ["Si", 0.1353, 0.973, 0.1953], ["O", 0.6976, 0.265, 0.561], ["N", 0.3841, 0.7452, 0.4757], ["O", 0.8938, 0.1039, 0.8246], ["O", 0.4566, 0.9531, 0.2805], ["O", 0.3522, 0.8906, 0.6893], ["O", 0.0454, 0.4537, 0.9593], ["O", 0.9214, 0.5663, 0.352], ["Ti", 0.4391, 0.8054, 0.3312], ["O", 0.6723, 0.8817, 0.0039], ["O", 0.105, 0.1825, 0.6539], ["O", 0.4873, 0.2629, 0.661], ["Ti", 0.0957, 0.8712, 0.9715], ["Ti", 0.7916, 0.3016, 0.7095], ["Si", 0.9252, 0.7879, 0.6147], ["N", 0.9509, 0.3412, 0.7619], ["N", 0.1283, 0.69, 0.3448], ["O", 0.8855, 0.0429, 0.4231], ["Ti", 0.6633, 0.2018, 0.9907], ["O", 0.6879, 0.6805, 0.7767], ["N", 0.7247, 0.4648, 0.6866], ["N", 0.3066, 0.4741, 0.4195], ["O", 0.6199, 0.6337, 0.0941], ["Ti", 0.2685, 0.6394, 0.4347]]}, "structure_after_r2scan": {"lattice_angstrom": [[11.899, -0.073, 0.026], [-0.073, 11.394, 0.113], [0.026, 0.113, 11.182]], "sites_fractional": [["O", 0.7198, 0.491, 0.4262], ["O", 0.1233, 0.9868, 0.8392], ["O", 0.9608, 0.255, 0.0052], ["N", 0.3324, 0.7112, 0.2477], ["Si", 0.2288, 0.3963, 0.522], ["O", 0.3782, 0.3411, 0.0216], ["O", 0.3315, 0.1014, 0.907], ["Si", 0.9909, 0.6787, 0.3957], ["Ti", 0.8028, 0.2032, 0.4512], ["Si", 0.3902, 0.5781, 0.8572], ["N", 0.4152, 0.1795, 0.1966], ["Si", 0.552, 0.9446, 0.9827], ["Ti", 0.4118, 0.1872, 0.0192], ["O", 0.5495, 0.7384, 0.2589], ["Si", 0.0227, 0.3015, 0.6431], ["O", 0.2021, 0.6263, 0.5864], ["Si", 0.3708, 0.073, 0.2933], ["Ti", 0.7517, 0.5668, 0.0636], ["Si", 0.026, 0.3332, 0.903], ["Si", 0.9542, 0.6548, 0.8428], ["O", 0.5856, 0.8453, 0.6434], ["N", 0.9678, 0.9308, 0.6327], ["O", 0.6568, 0.128, 0.397], ["O", 0.9068, 0.7618, 0.7592], ["Ti", 0.262, 0.1303, 0.5295], ["Ti", 0.1463, 0.5918, 0.963], ["O", 0.6647, 0.4861, 0.9241], ["N", 0.5272, 0.9831, 0.8355], ["O", 0.4778, 0.5124, 0.2722], ["N", 0.596, 0.3035, 0.101], ["O", 0.3108, 0.1323, 0.6903], ["Si", 0.0785, 0.5723, 0.6205], ["O", 0.8292, 0.9367, 0.2145], ["Ti", 0.4776, 0.6307, 0.1643], ["Ti", 0.9294, 0.0975, 0.9966], ["O", 0.2418, 0.0401, 0.2487], ["Ti", 0.5493, 0.1818, 0.4876], ["Ti", 0.4218, 0.7858, 0.6397], ["N", 0.9189, 0.2221, 0.5703], ["O", 0.177, 0.6079, 0.1191], ["O", 0.627, 0.6483, 0.5502], ["N", 0.913, 0.9166, 0.9595], ["O", 0.7913, 0.7932, 0.5745], ["N", 0.0929, 0.4257, 0.5777], ["Si", 0.1932, 0.7119, 0.2127], ["O", 0.1489, 0.8414, 0.1528], ["O", 0.2574, 0.5528, 0.8576], ["O", 0.7328, 0.2507, 0.8409], ["N", 0.2347, 0.7926, 0.9333], ["N", 0.5141, 0.3135, 0.368], ["O", 0.8468, 0.3268, 0.3561], ["Ti", 0.1917, 0.1251, 0.8106], ["Ti", 0.4574, 0.1367, 0.7667], ["O", 0.787, 0.4762, 0.192], ["O", 0.845, 0.5708, 0.8791], ["Ti", 0.3631, 0.8489, 0.8693], ["N", 0.5165, 0.2368, 0.8881], ["O", 0.035, 0.9852, 0.2906], ["N", 0.9876, 0.6707, 0.5503], ["O", 0.1463, 0.0312, 0.4951], ["Si", 0.6131, 0.9693, 0.718], ["Si", 0.6809, 0.7403, 0.6375], ["O", 0.8271, 0.7055, 0.0859], ["Si", 0.6512, 0.5066, 0.5502], ["O", 0.3085, 0.3888, 0.6404], ["O", 0.5617, 0.0719, 0.6346], ["N", 0.3942, 0.1061, 0.4415], ["O", 0.0399, 0.5818, 0.7585], ["N", 0.463, 0.4631, 0.7957], ["N", 0.5116, 0.465, 0.5398], ["O", 0.4373, 0.566, 0.9971], ["O", 0.2157, 0.2681, 0.4633], ["O", 0.0828, 0.0317, 0.067], ["Si", 0.8208, 0.4664, 0.3319], ["Ti", 0.0076, 0.0665, 0.5521], ["Si", 0.9111, 0.9393, 0.3275], ["Ti", 0.8047, 0.8608, 0.0715], ["N", 0.4196, 0.71, 0.79], ["O", 0.5547, 0.0731, 0.0461], ["Si", 0.4491, 0.4441, 0.4005], ["Ti", 0.8924, 0.9561, 0.7947], ["O", 0.4463, 0.8599, 0.0152], ["Si", 0.4434, 0.3998, 0.661], ["O", 0.744, 0.9663, 0.7467], ["Si", 0.7243, 0.5448, 0.805], ["O", 0.1416, 0.257, 0.8781], ["N", 0.0322, 0.7103, 0.95], ["O", 0.9243, 0.8044, 0.3766], ["Si", 0.5189, 0.2728, 0.2253], ["Ti", 0.5076, 0.4029, 0.9515], ["O", 0.7831, 0.1094, 0.0404], ["Si", 0.1317, 0.9817, 0.1925], ["O", 0.7056, 0.2567, 0.5658], ["N", 0.3849, 0.7487, 0.4809], ["O", 0.9216, 0.1047, 0.8303], ["O", 0.4416, 0.9562, 0.2708], ["O", 0.3476, 0.9005, 0.7004], ["O", 0.0581, 0.458, 0.9611], ["O", 0.9215, 0.5634, 0.3497], ["Ti", 0.4344, 0.8077, 0.327], ["O", 0.6681, 0.8777, 0.0041], ["O", 0.104, 0.1817, 0.6614], ["O", 0.4881, 0.2644, 0.6518], ["Ti", 0.1042, 0.8636, 0.9648], ["Ti", 0.7961, 0.302, 0.708], ["Si", 0.9233, 0.7888, 0.6132], ["N", 0.9523, 0.3414, 0.7687], ["N", 0.1265, 0.6862, 0.3457], ["O", 0.8828, 0.0404, 0.4275], ["Ti", 0.6597, 0.1963, 0.9917], ["O", 0.6872, 0.6798, 0.7698], ["N", 0.7263, 0.4646, 0.6787], ["N", 0.308, 0.4804, 0.4221], ["O", 0.6209, 0.6147, 0.1015], ["Ti", 0.2679, 0.6445, 0.4372]]}, "run_times": ["r²SCAN and HSE06 on the channel's crystal in our DFT code (8 atoms): 8 s on 16 vCPUs (Intel Xeon).", "melt, quench and vibrations of the glass with PET-MAD, 6 runs (115 atoms): 1,496 to 3,101 s each on 4 vCPUs (AMD EPYC).", "r²SCAN relaxation of the glass in our DFT code, 6 runs (115 atoms): 349 to 1,073 s each on 16 vCPUs (Intel Xeon).", "levels of the glass in our DFT code, once with HSE06 and twice with dielectric-dependent PBE0, 6 runs (115 atoms): 582 to 804 s each on 16 vCPUs (Intel Xeon).", "melt and quench of the insulator on the channel with PET-MAD, 10 runs (288 atoms): 1,147 to 1,792 s each on 16 vCPUs (AMD EPYC).", "r²SCAN relaxation of the stack in our DFT code, 10 runs (384 atoms): 195 to 836 s each on 16 vCPUs (Intel Xeon)."]}